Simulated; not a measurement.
{"formula": "Ba2CaCuV2F14", "space_group": "C2/c", "property": "surface energy and band edges", "of": {"face": "(1 0 -1)", "termination": "0.5 F (out of BaF), with half a plane of Cu at 0.66 Å, BaF0.5 (out of BaF) at 1.34 Å and F at 1.68 Å beneath it as cut"}, "method": {"name": "r²SCAN+U (U = 1 eV on V) on a slab", "program": "dft"}, "notes": ["The cut isn't flat, but goes round some atoms.", "The cut breaks 13.1 Ba–F (2.67 to 2.97 Å), 3.7 Cu–F (1.95 to 2.41 Å) and 1.9 Ca–F (2.27 Å) bonds per nm², for the two new faces together.", "In the slab, the orbitals that have a U started from the crystal's own filling. The free atoms were slightly shaken. The outer ions' other fillings weren't searched, and one may lie lower.", "The slab is bare and stoichiometric. A learned potential (PET-OMat) chose its cut and starting positions, from which r²SCAN+U relaxed it.", "The remaining notes are on the crystal's structure and ground state.", "r²SCAN+U can choose the wrong magnetic order, or give one to a crystal that really has none."], "caution": "Some of these results are doubtful; see the notes after them.", "structure": {"cell": {"a": 13.809, "b": 5.368, "c": 14.812, "beta": 91.93}, "sites": [["Ba", "8f", 0.1893, 0.4332, 0.1225], ["Ca", "4e", 0, 0.9202, 0.25], ["Cu", "4a", 0, 0, 0], ["V", "8f", 0.1208, 0.4769, 0.3761], ["F", "8f", 0.0085, 0.4263, 0.6553], ["F", "8f", 0.0522, 0.0668, 0.1167], ["F", "8f", 0.0839, 0.2876, 0.4852], ["F", "8f", 0.1218, 0.205, 0.292], ["F", "8f", 0.1379, 0.2377, 0.9547], ["F", "8f", 0.1597, 0.2976, 0.7761], ["F", "8f", 0.2473, 0.0905, 0.5941]], "relaxed_in": "r²SCAN+U (U = 1 eV on V)", "starting_structure": "a calculated one from the Materials Project", "slab": {"atoms": 120, "thickness_A": 15.4, "surface_cell": {"a": 5.37, "b": 19.91, "gamma": 90.0}}}, "values": {"surface_energy_J_per_m2": null, "ionisation_energy_eV": null, "electron_affinity_eV": null}, "ground_state": {"method": "r²SCAN+U", "program": "dft", "energy_above_hull_meV_per_atom": 0, "magnetic_order": "ferrimagnetic", "kind_of_order_is_decided_in_this_method": false}, "notes_on_the_results": {"notes": ["The slab, or the cell that it's set against, may not have kept the crystal's state of spins and orbitals, since the slab has under a quarter of that cell's gap. So its figures are unreliable, and none is given as a value.", "The remaining notes are on the crystal's structure and ground state.", "The magnetic order is undecided, since the lowest states are too close to rank with confidence.", "The crystal has moments on Cu, which has no U, and in our tests on such compounds the gap in r²SCAN+U was typically a third of HSE06's."], "on_the_method": {"known_error": "None applies, since it gives no value."}}, "run_times": {"this_property": ["The learned potential PET-OMat, first guess at the structure, which DFT may not use (40 atoms): 8 s on 4 vCPUs (AMD EPYC).", "The learned potential PET-OMat, screening and relaxations of candidate slabs, 5 runs: from 10 s (at most 96 atoms) to 15 min (at most 200 atoms, 13 faces) on 16 vCPUs (AMD EPYC), summing to 28 min.", "r²SCAN+U relaxation in a fixed cell, 13 runs (spin-polarised): from 2.2 min (40 atoms, 28 k-points, 6 steps) to 42 min (120 atoms, 14 k-points, cell with vacuum, 6 steps) on 16 vCPUs (Intel Xeon), summing to 3.4 h.", "r²SCAN+U relaxation in a fixed cell (120 atoms, 12 k-points, spin-polarised, cell with vacuum, 6 steps): 20 min on 32 vCPUs (Intel Xeon).", "r²SCAN+U single point, 16 runs (spin-polarised): from 35 s (40 atoms, 28 k-points) to 30 min (160 atoms, 8 k-points, cell with vacuum) on 16 vCPUs (Intel Xeon), summing to 2.3 h.", "r²SCAN+U single point, 2 runs (spin-polarised, cell with vacuum): 13 min (120 atoms, 33 k-points) and 56 min (160 atoms, 44 k-points) on 32 vCPUs (Intel Xeon).", "r²SCAN+U single point with band energies, 2 runs (spin-polarised): 22 s (40 atoms, 15 k-points, bands at 1 k-point) and 14 min (80 atoms, 24 k-points, bands at 29 k-points, cell with vacuum) on 16 vCPUs (Intel Xeon).", "HSE06 single point with band energies (40 atoms, 15 k-points, bands at 2 k-points, spin-polarised): 2.7 min on 32 vCPUs (Intel Xeon).", "Together these used 150 vCPU-hours.", "These runs were for 6 cuts of its faces together."]}}